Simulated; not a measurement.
{"formula": "Ba3Sn2Ge2", "space_group": "Immm", "property": "relaxed structure and formation energy", "method": {"name": "r²SCAN", "program": "dft", "known_error": "On alloys and other crystals with few anions or none in our tests, it missed measured formation enthalpies by 0.05 eV per atom and volumes by 1.5% on average. Its competing phases and elements may have used any of our builds. Put on one zero, their energies agreed within 0.13 meV per atom in nine of ten, but about one magnetic run in fifty ended in another state."}, "notes": ["A learned potential took the relaxation's first steps, and DFT finished it. No distortion of lower symmetry was looked for, except any that an order of spins or orbitals brings, so the crystal may be unstable against one.", "The values with spin–orbit coupling rest on a further run, with no atom moved. All the others leave it out.", "The hull is built from a list of measured and predicted phases of these elements, in the same method. Most of those were relaxed by a learned potential and then loosely by DFT, which in a few left the potential's cell as it was.", "The states at the Fermi level are averaged over about 0.1 eV.", "A label such as Ba1 counts that element's sites, in the structure's order.", "The formation energy is relative to bcc Ba, grey Sn and diamond Ge.", "Our list of phases has no other structure of this formula, so none was compared.", "r²SCAN puts grey tin, the reference for Sn, about 0.1 eV per atom too far below white tin, the metal (against the real difference in Mehl et al., arXiv:2010.07168). So a metal's formation energy can be about 0.1 eV too high for each Sn atom, as our fit to measured intermetallics also finds, with a wide scatter. That changes its energy above the hull only where elemental Sn is a competing phase."], "structure": {"cell": {"a": 4.564, "b": 5.213, "c": 20.342}, "sites": [["Ba", "2a", 0, 0, 0], ["Ba", "4j", 0.5, 0, 0.1788], ["Sn", "4j", 0.5, 0, 0.3609], ["Ge", "4i", 0, 0, 0.4371]], "relaxed_in": "r²SCAN", "before_relaxation": {"source": "a calculated one from the Alexandria database", "space_group": "Immm", "cell": {"a": 4.623, "b": 5.202, "c": 20.537}, "sites": [["Ba", "2a", 0, 0, 0], ["Ba", "4j", 0.5, 0, 0.1791], ["Sn", "4j", 0.5, 0, 0.3602], ["Ge", "4i", 0, 0, 0.4368]]}}, "values": {"formation_energy_eV_per_atom": -0.682, "energy_above_hull_meV_per_atom": 71, "cohesive_energy_eV_per_atom": 3.6, "band_gap_eV": 0.0, "states_at_fermi_level_per_eV_per_atom": 0.58, "unenhanced_sommerfeld_coefficient_mJ_per_K2_per_mol_of_atoms": 1.37, "density_g_per_cm3": 5.45, "volume_Å3_per_atom": 34.57, "magnetic_order": "none", "formation_energy_with_spin_orbit_eV_per_atom": -0.684, "band_gap_with_spin_orbit_eV": 0.0, "states_at_fermi_level_with_spin_orbit_per_eV_per_atom": 0.58, "dimensions_of_bonding": 3, "is_polar": false, "nearest_neighbours_Å": {"Ge–Ge": 2.56, "Sn–Ge": 2.76, "Ba–Ge": 3.51}, "neighbours": {"Ba1": "8 Ge at 3.69 Å, 4 Sn at 3.85 Å and 4 Ba at 4.29 Å", "Ba2": "2 Ge at 3.51 Å, 5 Sn (4 at 3.56 and 1 at 3.71 Å) and 8 Ba (2 at 4.29, 4 at 4.52 and 2 at 4.56 Å)", "Sn": "2 Ge at 2.76 Å (112° apart) and 7 Ba (4 at 3.56, 1 at 3.71 and 2 at 3.85 Å)", "Ge": "1 Ge at 2.56 Å, 2 Sn at 2.76 Å and 6 Ba (2 at 3.51 and 4 at 3.69 Å)"}, "lowest_mixture_of_other_formulas": [{"formula": "BaSn", "space_group": "Cmcm", "share_of_atoms": 0.571, "formation_energy_eV_per_atom": -0.846, "structure_is_from": "the Materials Project"}, {"formula": "BaGe2", "space_group": "Pnma", "share_of_atoms": 0.429, "formation_energy_eV_per_atom": -0.631, "structure_is_from": "the Materials Project"}], "energy_above_that_mixture_meV_per_atom": 71}, "notes_on_the_results": {"notes": ["No moments survive from a start with parallel spins."]}, "run_times": {"relaxation_and_ground_state": ["The learned potential PET-MAD, first guess at the structure, which DFT may not use (7 atoms): 12 s on 4 vCPUs (Intel Xeon).", "r²SCAN single point, 4 runs (7 atoms): from 10 s (128 k-points, light settings) to 20 s (392 k-points) on 4 vCPUs (AMD EPYC), summing to 64 s.", "r²SCAN relaxation (7 atoms, 160 k-points, 5 steps): 10 s on 16 vCPUs (AMD EPYC).", "r²SCAN single point with band energies (7 atoms, 240 k-points, bands at 220 k-points): 7 s on 16 vCPUs (AMD EPYC).", "r²SCAN single point with density of states (7 atoms, 144 k-points, 1,152-point k-mesh for the density of states): 10 s on 16 vCPUs (AMD EPYC).", "r²SCAN+SOC single point with density of states (7 atoms, 144 k-points, 1,152-point k-mesh for the density of states): 30 s on 16 vCPUs (AMD EPYC).", "Together these used 20 vCPU-minutes."]}}